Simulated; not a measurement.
{"material": "amorphous Sc₀.₆Al₀.₄O₁.₅ on AlGaAs₂", "family": "amorphous insulators on silicon, germanium and other cubic channels", "design": {"channel": "AlGaAs2", "host": "Sc", "guest": "Al", "share": 0.4, "nitrogen": 0}, "what": "one cell of amorphous Sc₀.₆Al₀.₄O₁.₅", "formula": "Al18Sc28O69", "method": "Quenched from the melt with the learned potential PET-MAD, which also gave the vibrations, and relaxed with its cell in r²SCAN (our DFT code). The gap with vibrations is from one snapshot, so its difference from the gap at rest is noisy. A gap is at Γ. It passes over one filled level for every 20 anions, and up to as many empty ones that are spread over fewer than ten atoms. Our DFT code is version 0.2.0, and VASP is version 6.6.1, in our patched build r10. PET-MAD gives forces in two ways, as the gradient of its energy and by a quicker direct prediction, which needn't agree with it. This cell was quenched with the gradient, and the glasses in the method's own check against measurements with the direct forces. The optical permittivity is from r²SCAN in VASP.", "check_against_measurements": {"summary": "This method failed its check, against internal photoemission from one group on 12 channels and photoemission from seven groups on silicon. Between channels, a change in the insulator's conduction edge over the channel's valence edge was 0.68 eV off (root mean square), where 0.5 was allowed and predicting no change gives 0.70. A change of insulator was 0.69 eV off for electrons, against 0.64, and 0.87 for holes, against 0.92. Without silica, both were about twice as far off as predicting no change. Against internal photoemission, the conduction edges of insulators other than silica lay 0.5 eV too low on silicon, on average, and 0.5 eV too high on germanium. Barriers for holes were 0.7 eV too high on average, and Al₂O₃'s and HfO₂'s on silicon 0.9 to 2.3 eV too high. Nine of the alloy channels weren't compared, SiGe among them. The channel's gap, which the barrier for electrons subtracts, is unchecked, as are the density, the permittivity and the bonds.", "properties": {}}, "caveats": ["By our own rule, a cell is partly crystallised if its cations' strongest Bragg peak is over half a perfect crystal's. Glassy ones have 0.15 to 0.4 of it, and some lie between.", "The hybrid's gaps of these glasses can miss those of real films by about 2 eV either way. Silica's is 9.9 eV against a measured 8.9 (Afanas'ev and Stesmans, 2000)."], "quench_ps": 14.4, "partly_crystallised": false, "density_g_cm3": 3.434, "optical_permittivity_zz": 3.687, "gap_ev": {"r2scan": 4.514, "hse06": 5.679, "dielectric_dependent_pbe0": 6.639, "dielectric_dependent_pbe0_with_vibrations": 6.342}, "cations": {"Al": {"anions_around": 4.444, "median_bond_angstrom": 1.796}, "Sc": {"anions_around": 5.75, "median_bond_angstrom": 2.105}}, "largest_force_left_ev_angstrom": 0.021, "structure_from_learned_potential": {"lattice_angstrom": [[11.134, 0.0, 0.0], [0.0, 11.134, 0.0], [0.0, 0.0, 11.134]], "sites_fractional": [["O", 0.003, 0.0478, 0.6653], ["Al", 0.3859, 0.0972, 0.7212], ["O", 0.2784, 0.3832, 0.0687], ["O", 0.8268, 0.604, 0.7265], ["Sc", 0.7913, 0.6613, 0.5626], ["O", 0.9517, 0.997, 0.4243], ["Sc", 0.7803, 0.0927, 0.3743], ["Sc", 0.5418, 0.2763, 0.8869], ["Sc", 0.2419, 0.8391, 0.6818], ["O", 0.0569, 0.48, 0.6629], ["O", 0.5451, 0.8508, 0.1799], ["Al", 0.6147, 0.5548, 0.9338], ["O", 0.2576, 0.1941, 0.1942], ["Sc", 0.9898, 0.7218, 0.1328], ["O", 0.9065, 0.1193, 0.2322], ["Sc", 0.245, 0.3668, 0.2558], ["Al", 0.4118, 0.8896, 0.2752], ["Sc", 0.3017, 0.1905, 0.0172], ["O", 0.2499, 0.0171, 0.7327], ["Sc", 0.5753, 0.9197, 0.5732], ["O", 0.3473, 0.5262, 0.2508], ["O", 0.0748, 0.3726, 0.1841], ["O", 0.5248, 0.8467, 0.4053], ["O", 0.8834, 0.5573, 0.1837], ["O", 0.7423, 0.4601, 0.8942], ["Sc", 0.9558, 0.3347, 0.6011], ["O", 0.5822, 0.3291, 0.4773], ["O", 0.8843, 0.3649, 0.3471], ["Sc", 0.3824, 0.7083, 0.4776], ["O", 0.7469, 0.0016, 0.6765], ["O", 0.4757, 0.5585, 0.494], ["Sc", 0.8347, 0.2668, 0.9113], ["O", 0.9102, 0.8035, 0.6041], ["O", 0.22, 0.6703, 0.5535], ["O", 0.1644, 0.1428, 0.4396], ["O", 0.1144, 0.2541, 0.6663], ["O", 0.6543, 0.7675, 0.6253], ["Al", 0.74, 0.4603, 0.7276], ["Sc", 0.025, 0.7973, 0.4548], ["O", 0.5227, 0.0179, 0.7212], ["O", 0.9476, 0.1227, 0.912], ["Sc", 0.4941, 0.427, 0.6207], ["Sc", 0.1108, 0.1161, 0.8169], ["O", 0.5207, 0.1878, 0.053], ["Al", 0.2364, 0.0878, 0.3063], ["Al", 0.0736, 0.0393, 0.5214], ["Sc", 0.6593, 0.99, 0.8502], ["O", 0.108, 0.6176, 0.2246], ["O", 0.3593, 0.766, 0.8376], ["O", 0.6751, 0.4571, 0.3166], ["O", 0.1445, 0.428, 0.4334], ["Al", 0.4061, 0.4793, 0.0828], ["O", 0.1179, 0.75, 0.7835], ["O", 0.7726, 0.47, 0.5594], ["Sc", 0.9435, 0.7114, 0.8058], ["Al", 0.7409, 0.3713, 0.4369], ["O", 0.3871, 0.2022, 0.843], ["O", 0.1526, 0.2729, 0.9124], ["O", 0.5839, 0.5449, 0.7343], ["O", 0.6884, 0.5714, 0.0795], ["Al", 0.646, 0.8256, 0.3043], ["Al", 0.8417, 0.5201, 0.019], ["O", 0.3283, 0.8822, 0.1284], ["Al", 0.114, 0.3941, 0.0196], ["Sc", 0.4924, 0.1715, 0.4178], ["O", 0.3169, 0.4086, 0.6571], ["O", 0.3858, 0.0371, 0.3314], ["O", 0.7532, 0.9936, 0.014], ["O", 0.9181, 0.6532, 0.9723], ["Sc", 0.618, 0.0206, 0.1202], ["O", 0.1505, 0.9014, 0.5299], ["Sc", 0.0061, 0.501, 0.3149], ["O", 0.7199, 0.6935, 0.3338], ["Sc", 0.5202, 0.7107, 0.7396], ["Al", 0.9024, 0.9824, 0.9706], ["O", 0.1391, 0.9839, 0.2401], ["Sc", 0.6938, 0.1786, 0.6456], ["O", 0.6895, 0.1665, 0.8499], ["O", 0.3923, 0.1734, 0.5804], ["O", 0.9654, 0.8135, 0.2864], ["Sc", 0.2214, 0.6764, 0.9126], ["O", 0.9462, 0.3912, 0.0027], ["Al", 0.1734, 0.9302, 0.0873], ["Al", 0.8894, 0.9405, 0.6852], ["O", 0.8098, 0.2322, 0.5125], ["Al", 0.1197, 0.5521, 0.5378], ["O", 0.7518, 0.292, 0.0851], ["Al", 0.9764, 0.9727, 0.2527], ["O", 0.9894, 0.9231, 0.0861], ["O", 0.6104, 0.3276, 0.7178], ["O", 0.8489, 0.3239, 0.737], ["O", 0.5279, 0.9624, 0.9669], ["Sc", 0.2663, 0.6848, 0.1907], ["O", 0.3649, 0.3124, 0.3868], ["O", 0.6275, 0.0773, 0.4931], ["Sc", 0.9082, 0.2876, 0.1849], ["O", 0.8897, 0.8885, 0.8384], ["O", 0.4971, 0.4478, 0.9495], ["O", 0.5867, 0.7111, 0.9072], ["O", 0.4163, 0.8158, 0.6164], ["Sc", 0.2521, 0.282, 0.5323], ["O", 0.1519, 0.7688, 0.0517], ["O", 0.1529, 0.5113, 0.9129], ["Al", 0.6083, 0.2786, 0.1526], ["O", 0.5066, 0.3937, 0.1757], ["O", 0.3139, 0.7778, 0.3318], ["Al", 0.732, 0.575, 0.2321], ["O", 0.1962, 0.0453, 0.9791], ["O", 0.3678, 0.6339, 0.0442], ["O", 0.7322, 0.9522, 0.2773], ["Sc", 0.4921, 0.4489, 0.3493], ["O", 0.6292, 0.175, 0.2721], ["Sc", 0.4566, 0.8065, 0.002], ["Sc", 0.179, 0.3976, 0.7705], ["O", 0.9862, 0.6144, 0.4646]]}, "structure_after_r2scan": {"lattice_angstrom": [[11.057, 0.168, 0.025], [0.168, 11.266, -0.199], [0.025, -0.199, 11.064]], "sites_fractional": [["O", 0.0003, 0.0505, 0.6685], ["Al", 0.3822, 0.1, 0.7182], ["O", 0.2803, 0.3823, 0.07], ["O", 0.8328, 0.6183, 0.7238], ["Sc", 0.8028, 0.6668, 0.5529], ["O", 0.9511, 0.0044, 0.4251], ["Sc", 0.7811, 0.0925, 0.3738], ["Sc", 0.5319, 0.2699, 0.8835], ["Sc", 0.2446, 0.8443, 0.6921], ["O", 0.0522, 0.4792, 0.6611], ["O", 0.5473, 0.8423, 0.1805], ["Al", 0.614, 0.5507, 0.9418], ["O", 0.258, 0.1971, 0.1985], ["Sc", 0.9926, 0.7224, 0.1352], ["O", 0.9056, 0.1162, 0.231], ["Sc", 0.2475, 0.3696, 0.2581], ["Al", 0.4109, 0.8881, 0.2733], ["Sc", 0.2977, 0.1875, 0.0189], ["O", 0.2492, 0.0192, 0.7354], ["Sc", 0.5755, 0.9208, 0.5763], ["O", 0.3506, 0.5281, 0.2529], ["O", 0.0751, 0.3685, 0.1829], ["O", 0.5218, 0.8496, 0.4066], ["O", 0.8832, 0.5657, 0.1851], ["O", 0.7497, 0.4718, 0.8927], ["Sc", 0.9501, 0.3349, 0.5961], ["O", 0.5861, 0.3331, 0.4723], ["O", 0.8821, 0.3652, 0.339], ["Sc", 0.3756, 0.7104, 0.475], ["O", 0.7449, 0.9985, 0.6753], ["O", 0.4661, 0.5609, 0.5018], ["Sc", 0.8319, 0.2746, 0.9108], ["O", 0.9184, 0.8062, 0.6012], ["O", 0.2041, 0.6727, 0.5372], ["O", 0.1615, 0.1415, 0.4408], ["O", 0.1087, 0.254, 0.6664], ["O", 0.6561, 0.7664, 0.623], ["Al", 0.7569, 0.481, 0.7262], ["Sc", 0.0461, 0.7876, 0.4584], ["O", 0.5189, 0.0177, 0.7253], ["O", 0.9464, 0.1296, 0.9224], ["Sc", 0.4891, 0.4201, 0.6191], ["Sc", 0.1077, 0.1188, 0.8203], ["O", 0.5173, 0.1794, 0.0489], ["Al", 0.2374, 0.0906, 0.3053], ["Al", 0.0737, 0.0401, 0.5232], ["Sc", 0.6622, 0.9964, 0.8511], ["O", 0.1105, 0.6086, 0.2189], ["O", 0.3611, 0.7599, 0.8367], ["O", 0.6745, 0.4716, 0.326], ["O", 0.1415, 0.4248, 0.4296], ["Al", 0.4085, 0.475, 0.0856], ["O", 0.1211, 0.7495, 0.7863], ["O", 0.7884, 0.4716, 0.5585], ["Sc", 0.9454, 0.7207, 0.8112], ["Al", 0.7433, 0.3755, 0.435], ["O", 0.3734, 0.2016, 0.8446], ["O", 0.1475, 0.2734, 0.9158], ["O", 0.5948, 0.5292, 0.7229], ["O", 0.6848, 0.5742, 0.0868], ["Al", 0.6471, 0.8272, 0.3075], ["Al", 0.8438, 0.5288, 0.0211], ["O", 0.3311, 0.8818, 0.1241], ["Al", 0.1135, 0.3974, 0.0224], ["Sc", 0.4936, 0.1713, 0.4165], ["O", 0.309, 0.4092, 0.6576], ["O", 0.3892, 0.0387, 0.3255], ["O", 0.7526, 0.0044, 0.0165], ["O", 0.9153, 0.6595, 0.9745], ["Sc", 0.6147, 0.0132, 0.1246], ["O", 0.1557, 0.9045, 0.535], ["Sc", 0.0035, 0.4988, 0.3098], ["O", 0.7275, 0.7003, 0.3446], ["Sc", 0.5267, 0.6997, 0.7297], ["Al", 0.9038, 0.991, 0.9771], ["O", 0.1427, 0.9874, 0.2389], ["Sc", 0.6978, 0.1801, 0.6482], ["O", 0.6927, 0.1719, 0.8483], ["O", 0.3841, 0.1662, 0.5744], ["O", 0.9821, 0.8158, 0.2915], ["Sc", 0.2259, 0.671, 0.9117], ["O", 0.9451, 0.3973, 0.0034], ["Al", 0.1743, 0.9287, 0.0859], ["Al", 0.8916, 0.942, 0.6843], ["O", 0.8106, 0.2352, 0.507], ["Al", 0.1141, 0.5477, 0.5369], ["O", 0.7506, 0.2911, 0.0833], ["Al", 0.9816, 0.9727, 0.2573], ["O", 0.9901, 0.9222, 0.0878], ["O", 0.5676, 0.2916, 0.7085], ["O", 0.8365, 0.3282, 0.7323], ["O", 0.5353, 0.9497, 0.9662], ["Sc", 0.2664, 0.6817, 0.1898], ["O", 0.3666, 0.3159, 0.3915], ["O", 0.6283, 0.0785, 0.4952], ["Sc", 0.911, 0.2797, 0.1795], ["O", 0.8922, 0.8981, 0.8398], ["O", 0.5018, 0.4425, 0.95], ["O", 0.5869, 0.6982, 0.9005], ["O", 0.4148, 0.8114, 0.6184], ["Sc", 0.2481, 0.2803, 0.5312], ["O", 0.1547, 0.7662, 0.0537], ["O", 0.1517, 0.5109, 0.9167], ["Al", 0.607, 0.2683, 0.1475], ["O", 0.5085, 0.3875, 0.1775], ["O", 0.3106, 0.783, 0.3289], ["Al", 0.7319, 0.5806, 0.2389], ["O", 0.1925, 0.0437, 0.9811], ["O", 0.3717, 0.6278, 0.0437], ["O", 0.7314, 0.9492, 0.2764], ["Sc", 0.4938, 0.4509, 0.3521], ["O", 0.629, 0.1707, 0.2679], ["Sc", 0.4598, 0.8013, 0.9995], ["Sc", 0.1722, 0.3946, 0.7716], ["O", 0.9813, 0.6122, 0.4623]]}, "run_times": ["r²SCAN and HSE06 on the channel's crystal in our DFT code (8 atoms): 41 s on 16 vCPUs (AMD EPYC).", "melt and quench of the insulator on the channel with PET-MAD, 10 runs (245 atoms): 1,006 to 1,972 s each on 16 vCPUs (AMD EPYC).", "r²SCAN relaxation of the stack in our DFT code, 10 runs (245 atoms): 187 to 433 s each on 16 vCPUs (Intel Xeon).", "melt, quench and vibrations of the glass with PET-MAD, on its energy's gradient, 6 runs (115 atoms): 2,485 to 3,586 s each on 4 vCPUs (AMD EPYC, Intel Xeon).", "r²SCAN relaxation of the glass in our DFT code, 6 runs (115 atoms): 96 to 172 s each on 16 vCPUs (AMD EPYC, Intel Xeon).", "levels of the glass in our DFT code, once with HSE06 and twice with dielectric-dependent PBE0, 6 runs (115 atoms): 283 to 730 s each on 16 vCPUs (AMD EPYC, Intel Xeon)."]}